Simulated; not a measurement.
{"property": "XPS core-level shifts at a defect", "host": "hafnon, HfSiO₄", "formula": "HfSiO4", "space_group": "I4_1/amd", "defect": "a vacancy of O", "symbol": "v_O(0)", "charge": 0, "series": ["Core-level shifts of the host's atoms around native defects in hafnon, HfSiO₄"], "method": "Every value is calculated by DFT, and not measured, in the plane-wave PAW program VASP 6.6.1. The cell has 180 sites, on a lattice from r²SCAN in our DFT code, with one mean-value k-point, a cutoff of 410 eV and the PAW files Hf_sv_GW, O and Si_GW. The start is the lowest state of this charge in an earlier search of many sites, shapes and spins, in r²SCAN and HSE06. Its relaxation is in the meta-GGA r²SCAN, as a closed shell. That state's bonds, charges and core levels are used to choose at most three atoms, within 5.5 Å of the defect. On that structure, r²SCAN, the screened hybrid HSE06 and the GGA PBEsol give each one's binding energy as the difference of two total energies (ΔSCF), without and with a whole core hole. Its electron leaves the cell, the valence electrons relax, and the atoms and the other core electrons are held. The hole has no spin, and there is no spin–orbit coupling. Such an energy holds a constant of the PAW file, so only its shift is given, from a reference in the same supercell. Our own code aligns each cell with the perfect one by its far atoms' core levels, and takes out the potential of a charged defect's images, as Kumagai and Oba's point charges (Phys. Rev. B 89, 195205) in the crystal's calculated static permittivity. Bader charges are from critic2, with the smooth valence density summed in the whole density's basins, so they can differ from all-electron ones. The warm-ups start from neutral atoms' density, which in a charged cell draws a harmless warning from VASP's mixer (BRMIX).", "definitions": "A positive shift is to a higher binding energy. It's that between two peaks of one sample, with one Fermi level, in the limit of few defects. A defect that moves the Fermi level also moves all the peaks together, which isn't counted. A charged defect's own potential is counted, with no screening by free carriers or by a nearby defect of the other sign. The initial-state part is from the Kohn–Sham core level in the ground state, and the screening part is the rest, which is negative where the electrons screen the hole better than at the reference. The final state is the one that an SCF with a closed shell reached, and there are no satellites, widths or intensities. Few atoms lie beside a dilute defect, so a shift doesn't show that its peak could be seen. A small v is a vacancy.", "lab_check": "This method missed its lab check, whose mark was a mean miss of 25%. On 36 shifts of a host's atom with one or two known bonds changed, r²SCAN's mean miss was 0.63 eV, or 56% of the measured shifts' mean size (59% in HSE06 and 52% in PBEsol). Of the 34 that were measured at 0.3 eV or more, it gave 33 the right sign and 1 almost no shift, but it gave the smaller shift of Si–H in silicon the wrong sign. All are lines of O, C, Si, Ge or As, so no metal's line was checked, and none was measured at a lone defect in a bulk crystal. They are of the same bond at a surface, at an interface or in a film, where its strain, screening and charge differ. Our shift was too large in 13 of the 14 where our defect was charged (mostly O–H), and too small in 15 of the 22 where it was neutral. On 6 shifts between two forms of a guest, mostly in heavily doped or implanted samples, r²SCAN's mean miss was 2.55 eV (89%), with every sign right. Most of that miss is from two shifts in SiO₂ between forms of opposite charge, which it made about 2.5 times too large.", "known_error": "In our tests in r²SCAN, a cell about twice as large moved 35 shifts at 16 charged defects by a mean 0.02 eV (1.5% of their mean size) and at most 0.08, and 12 shifts at 6 neutral ones by a mean 0.04 eV (6%) and at most 0.15, at a deep defect in silicon. A cutoff of 600 eV with harder PAW files for the light elements moved 20 shifts by a mean 0.01 eV (0.7%). Like atoms' core levels in the perfect cells differ by up to 0.04 eV, and mostly by under 0.01, so a shift of under 0.1 eV means little. Searching 61 defects again, with three times the random moves, found a lower state at 7 of their 183 stable charges (4%).", "notes": ["Any electrons in the empty site are counted in its neighbours' Bader charges, and can be shared out unevenly among like atoms, so only their sum is reliable.", "In our tests on a few gas molecules, the frozen core of this PAW file for Si made Si 2p shifts about 10% larger than all-electron ΔSCF's in PySCF with bonds to F or Cl, and about 20% with bonds to O.", "In our tests on a few gas molecules, this PAW file for Hf, with its frozen core, made Hf 4f shifts from the HfO₂ molecule's line about 0.3 eV (19%) larger than all-electron ΔSCF's in PySCF."], "lines": [{"line": "Si 2p", "atom": "Si1", "which": "the Si whose bonds the defect changes most, or one of several such, which is on or near a site of its own, 1.4 Å from the nearest part of the defect", "neighbours_in_r²SCAN": "3 O at 1.68 Å", "Bader_charge_in_r²SCAN_e": 1.89, "against": "the line of Si in the perfect crystal", "shift_eV": {"r²SCAN": -1.22, "HSE06": -1.19, "PBEsol": -1.04}, "agreement_between_methods": "The three methods agree on the sign. They span 0.18 eV, or 16% of their mean size.", "parts_in_r²SCAN_eV": {"initial_state": -0.54, "screening": -0.68}, "alignment_and_images_included_in_r²SCAN_eV": -0.03, "reference_sites_in_r²SCAN": [{"neighbours": "4 O at 1.62 Å", "Bader_charge_e": 3.19}]}, {"line": "O 1s", "atom": "O5", "which": "of the O at and around the defect, the one with the largest initial-state shift, which is on or near a site of its own, 2.4 Å from the nearest part of the defect", "neighbours_in_r²SCAN": "1 Si at 1.65 Å and 2 Hf at 2.12 to 2.22 Å", "Bader_charge_in_r²SCAN_e": -1.49, "against": "the line of O in the perfect crystal", "shift_eV": {"r²SCAN": 0.2, "HSE06": 0.21, "PBEsol": 0.19}, "agreement_between_methods": "The three methods agree on the sign. They span 0.02 eV, or 10% of their mean size.", "parts_in_r²SCAN_eV": {"initial_state": 0.3, "screening": -0.1}, "alignment_and_images_included_in_r²SCAN_eV": -0.03, "reference_sites_in_r²SCAN": [{"neighbours": "1 Si at 1.62 Å and 2 Hf at 2.12 to 2.26 Å", "Bader_charge_e": -1.48}]}, {"line": "Hf 4f", "atom": "Hf2", "which": "the Hf whose bonds the defect changes most, or one of several such, which is on or near a site of its own, 2.1 Å from the nearest part of the defect", "neighbours_in_r²SCAN": "7 O at 2.10 to 2.25 Å", "Bader_charge_in_r²SCAN_e": 2.64, "against": "the line of Hf in the perfect crystal", "shift_eV": {"r²SCAN": -0.08, "HSE06": -0.06, "PBEsol": -0.06}, "agreement_between_methods": "The three methods agree that it's within 0.1 eV of zero. They span 0.02 eV.", "parts_in_r²SCAN_eV": {"initial_state": 0.19, "screening": -0.27}, "alignment_and_images_included_in_r²SCAN_eV": -0.03, "reference_sites_in_r²SCAN": [{"neighbours": "8 O at 2.12 to 2.26 Å", "Bader_charge_e": 2.74}]}], "structure_in_r²SCAN": {"shape": "A 3-fold site of O is empty.", "largest_force_eV_per_Å": 0.01, "nearest_and_most_shifted_atoms": {"columns": "atom, x, y and z (Å from the defect's middle), Bader charge (e), and initial-state shift (eV; Hf 4f, O 1s and Si 2p) from its own site in the perfect crystal, or for one of the defect's own atoms from its reference", "rows": ["Si1 -0.001 -0.997 -0.964 +1.89 -0.54", "Hf2 0.001 2.077 0.389 +2.64 +0.19", "Hf3 0.000 -1.257 1.920 +2.66 -0.12", "O4 0.000 -2.355 0.018 -1.49 -0.14", "O5 0.002 0.838 2.236 -1.49 +0.30", "O6 1.204 -1.163 -2.124 -1.47 -0.26", "O7 -1.206 -1.165 -2.124 -1.47 -0.26", "O8 2.068 -1.192 1.492 -1.49 +0.04", "O9 -2.069 -1.191 1.492 -1.49 +0.04", "O10 -1.211 2.063 -1.486 -1.49 +0.13", "O11 1.212 2.064 -1.486 -1.49 +0.13", "O12 2.072 2.055 0.822 -1.48 +0.06", "O13 -2.070 2.058 0.823 -1.48 +0.06", "Si14 0.000 2.077 -2.573 +3.19 +0.04", "O15 3.300 0.004 -0.659 -1.48 -0.01", "O16 -3.301 0.005 -0.658 -1.48 -0.01", "Si17 0.004 2.038 3.365 +3.18 +0.17"]}, "primitive_cell_Å": ["3.2906 3.2906 2.9854", "-3.2906 -3.2906 2.9854", "3.2906 -3.2906 -2.9854"], "supercell_matrix": [[3, 1, 1], [-1, 0, 2], [-2, -3, -2]], "nearest_image_Å": 13.7}, "run_times": ["r²SCAN relaxation in VASP, with core levels and a triplet's single point (179 atoms): 1,162 s on 16 vCPUs (AMD EPYC).", "r²SCAN relaxation of the perfect cell in VASP, with core levels (180 atoms): 632 s on 16 vCPUs (AMD EPYC).", "r²SCAN single point in VASP, and its Bader charges in critic2, 2 runs (179 to 180 atoms): 389 to 434 s each on 16 vCPUs (AMD EPYC, Intel Xeon).", "r²SCAN single points without a core hole and with each, in VASP, from a semilocal warm-up, 4 runs (179 to 180 atoms): 908 to 1,338 s each on 16 vCPUs (AMD EPYC).", "HSE06 single point without a core hole, in VASP, from a semilocal warm-up, 2 runs (179 to 180 atoms): 2,858 to 3,016 s each on 16 vCPUs (AMD EPYC).", "HSE06 single point with a core hole, in VASP, from a semilocal warm-up, 6 runs (179 to 180 atoms): 1,876 to 2,689 s each on 16 vCPUs (AMD EPYC, Intel Xeon).", "PBEsol single points without a core hole and with each, in VASP, from a semilocal warm-up, 4 runs (179 to 180 atoms): 298 to 1,453 s each on 16 vCPUs (AMD EPYC).", "PBEsol single point without a core hole, in VASP, from a semilocal warm-up (180 atoms): 259 s on 16 vCPUs (AMD EPYC)."]}